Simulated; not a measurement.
{"formula": "NiS2", "space_group": "R-3m", "property": "effective masses", "method": {"name": "r²SCAN+rVV10 without spin–orbit coupling or phonons, as the bare bands' conductivity masses, averaged over each edge's carriers at 300 K", "program": "The DFT code and BoltzTraP2 26.3.1", "known_error": "We have no test on the edges of a gap that may lie between d levels, whose masses depend strongly on the functional."}, "notes": ["A carrier's mass is the harmonic mean over directions.", "The distance to the next band is the least at one k-point, among the states within 0.1 eV of the edge.", "Coordinates of k are in the reciprocal axes of the conventional cell."], "caution": "Some of these results are doubtful; see the notes after them.", "values": {"electron_mass_mₑ": 0.47, "electron_masses_by_direction_mₑ": {"in the ab plane": 0.39, "along c": 0.76}, "electron_density_of_states_mass_mₑ": 1.7, "effective_density_of_conduction_states_at_300_K_per_cm3": 5.7e+19, "conduction_bottom_at": "near k = (0, 0.25, 1)", "distance_to_the_next_conduction_band_eV": 1.0, "hole_mass_mₑ": 0.6, "hole_masses_by_direction_mₑ": {"in the ab plane": 0.71, "along c": 0.46}, "hole_density_of_states_mass_mₑ": 2.9, "effective_density_of_valence_states_at_300_K_per_cm3": 1.2e+20, "valence_top_at": "near k = (0.11, 0.08, 0)", "distance_to_the_next_valence_band_eV": 0.42}, "structure": {"cell": {"a": 3.303, "c": 17.691}, "sites": [["Ni", "3a", 0, 0, 0], ["S", "6c", 0, 0, 0.4002]], "relaxed_in": "r²SCAN+rVV10", "starting_structure": "a calculated one from the Materials Project"}, "ground_state": {"method": "r²SCAN+rVV10", "program": "dft", "energy_above_hull_meV_per_atom": 143, "magnetic_order": "none"}, "notes_on_the_results": {"notes": ["The gap of these bands, 0.12 eV, is well under HSE06's with spin–orbit coupling, 0.54, but HSE06 can overstate the gaps of such compounds, so either may be the nearer.", "The remaining notes are on the crystal's structure and ground state.", "The crystal lies 143 meV per atom above another structure of this formula, a measured one (COD 9008392) in space group Pa-3.", "In r²SCAN+rVV10, a gap as narrow as this crystal's is often half the real one, or less."]}, "run_times": {"this_property": ["r²SCAN+rVV10 single point with band energies, 6 runs (3 atoms, 400 k-points): from 4 s (bands at 2 k-points) to 8 s (bands at 293 k-points) on 4 vCPUs (AMD EPYC), summing to 36 s.", "BoltzTraP2, band interpolation and Boltzmann transport (3 atoms, 4 bands, 639 irreducible k-points): 12 s on 4 vCPUs (AMD EPYC).", "Together these used 3.2 vCPU-minutes."]}}